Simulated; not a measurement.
{"formula": "Si2Se3S", "space_group": "Cm", "property": "point defect", "of": {"defect": "Al on Si's site"}, "method": {"name": "r²SCAN+rVV10 supercell at one k-point, searched from several starting structures in PBEsol, corrected for its size, and set against HSE06's band edges", "program": "VASP 6.6.1, with our DFT code for the band edges and the permittivity, and pydefect 0.10.1 for the correction", "known_error": "Twenty-four acceptors' levels were 0.26 eV from measured ones on average, and mostly too deep, and localised holes were up to 0.8 eV too deep; formation energies were 0.5 eV off for Schottky and Frenkel pairs, nearly all in halides, and a like calculation of neutral oxygen vacancies was 0.8 eV off."}, "notes": ["Charges from +1 to −1 were calculated, in a supercell of 48 atoms whose images lie 11.5 Å apart. There, at one mean-value k-point, away from Γ, VASP relaxed eight defect structures with PBEsol, and then, with r²SCAN+rVV10, the best at each charge that the defect held. A relaxation stops, often at its first step in the second functional, once it is predicted to gain under 4 meV more in the first or 8 meV in the second, and that gain is counted. One that runs out of steps may have up to 50 meV left. The size correction (after Kumagai and Oba) uses a static permittivity of 4.0 to 8.8 by axis.", "The remaining notes are on the crystal's structure and ground state.", "The gap in r²SCAN+rVV10 is typically 20 to 30% too narrow, by our tests."], "caution": "Some of these results are doubtful; see the notes after them.", "structure": {"cell": {"a": 11.293, "b": 5.759, "c": 5.856, "beta": 121.02}, "sites": [["Si", "4b", 0, 0.2467, 0], ["Se", "2a", 0.1249, 0, 0.3472], ["Se", "2a", 0.3727, 0, 0.0863], ["Se", "2a", 0.6225, 0, 0.9012], ["S", "2a", 0.8865, 0, 0.6876]], "relaxed_in": "r²SCAN+rVV10", "starting_structure": "a calculated one from the Open Quantum Materials Database"}, "values": {"host_band_gap_eV": 2.89, "stable_charges": [0, -1], "further_charges_may_be_stable": true, "transition_levels": [{"charges": "0/-1", "above_valence_band_eV": 0.97, "below_conduction_band_eV": 1.92, "kind": "hole localised at the defect"}], "formation_energy_with_fermi_level_at_valence_band_top_eV": {"0": 0.75, "-1": 1.73}, "formation_energy_with_fermi_level_in_mid_gap_eV": 0.28, "growth_for_these_energies": {"favours_the_defect": "most", "chemical_potentials_from_elements_at_0_K_eV": {"Al": -2.59, "Si": -1.51}, "in_equilibrium_with": ["the phases into which the crystal would decompose, in its place", "elemental Se", "solid SiS₂ from the Materials Project", "solid SiSe₂ (structure by analogy)", "solid Al₂S₃ from the Materials Project"]}, "unpaired_electrons": {"0": 1, "-1": 0}}, "ground_state": {"method": "r²SCAN+rVV10", "program": "our DFT code", "energy_above_hull_meV_per_atom": 17, "magnetic_order": "none"}, "notes_on_the_results": {"notes": ["Aligned by the mean electrostatic potential, HSE06's valence-band top lies 0.36 eV below r²SCAN+rVV10's, and its conduction-band bottom 0.28 eV above r²SCAN+rVV10's, whose gap is 2.25 eV with the supercell's settings. Unless it is said below, a deep level stays put while those edges move, so its depth changes by that edge's shift.", "At the level (0/−1) the hole is localised on a single Se (one with 1 Al and 1 Si neighbours). Its energy is taken from the orbital that it empties, in the distorted cell with that orbital filled, since r²SCAN would spread it out, and moves with the valence-band top from r²SCAN to HSE06. In our tests holes that spread this far over their neighbours came out 0.2 to 0.3 eV too deep in a cell of the usual size. It isn't known whether the defect can turn positive, since no starting structure put a second hole into the first one's distortion.", "At a charge of −1, it has 1 S at 2.25 Å and 3 Se at 2.38 Å, where Si had 1 S at 2.14 Å and 3 Se at 2.28 Å. At a charge of 0 the defect has the localised hole. 41% of its orbital is on one Se, with 37% in all on four more Se, up to 6.6 Å away. The first Se's bond to Si, of 2.25 Å, lengthens by 0.03 Å, and its bond to Al, of 2.38 Å, lengthens by 0.04 Å.", "These energies put the crystal 17 meV per atom above its competing phases of other formulas, which is within the functional's error, so it is taken as level with them, which narrows the chemical potentials' range or fixes them.", "The following capture's numbers are only for information, and aren't settled, since the carrier is loosely trapped, and in GaN such a one's emission came out 0.8 eV too low. At a charge of 0 the defect can capture an electron from the conduction-band bottom, which frees 1.92 eV. The atoms then move, by 2.3 amu^½ Å in mass-weighted distance, and give 0.17 eV to phonons, so the emission peaks at 1.75 eV. Of that relaxation, 0.07 eV is the correction for the cell's size, mostly for the ions' polarisation beyond it. The motion and its forces are only those within the cell. By the forces that set off that motion, the phonons' mean energy is 43 meV, and so the Huang–Rhys factor is 3.9. That makes the band 0.20 eV wide at half its height in the cold, and 0.24 eV at 300 K. The two states' parabolas cross 4.6 eV up, which is the classical barrier to capture without light. Any error in HSE06's gap passes into these energies.", "At a charge of +1 at least one starting structure didn't settle, or rearranged the whole cell, and is left out.", "With the Fermi level less than 1.16 eV below the conduction-band bottom its energy is below zero, so it would form until it had pushed the Fermi level back.", "Only the nearest neighbours are listed, so longer bonds may be left out. HSE06 often makes so wide a gap too narrow, by a few tenths of an eV or, in the widest, by over 2 eV, so levels may lie further from one edge or both than is given, and one just inside the true gap may be missed. The edges' error also passes into the formation energies of charged states, and of those with a shallow or localised carrier."]}, "run_times": {"this_property": ["Our DFT code, r²SCAN single point, 2 runs (6 atoms): 9 s (60 k-points) and 13 s (245 k-points) on 4 vCPUs (AMD EPYC).", "Our DFT code, r²SCAN single point with band energies, 3 runs (6 atoms): from 8 s (60 k-points, bands at 15 k-points) to 16 s (60 k-points, bands at 118 k-points) on 4 vCPUs (AMD EPYC), summing to 36 s.", "Our DFT code, HSE06 single point with band energies (6 atoms, 60 k-points, bands at 3 k-points): 42 s on 16 vCPUs (AMD EPYC).", "Our DFT code, r²SCAN DFPT Γ-point phonons, permittivity and Born charges with their ground state (6 atoms, 120 k-points, further k-points of its own for the field's response): 22 s on 16 vCPUs (AMD EPYC).", "pydefect, finite-size charge corrections, 17 runs: 2 to 3 s each on 4 vCPUs (AMD EPYC), summing to 37 s.", "Its runs, timed or not, include those on the perfect crystal, and any on an element, but not those behind its hull of competing phases."]}}